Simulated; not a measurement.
{"formula": "HfN", "space_group": "Fm-3m", "property": "surface energy and work function", "of": {"face": "(1 1 0)", "termination": "half a plane of HfN, with HfN at 1.60 Å beneath it as cut"}, "method": {"name": "r²SCAN on a slab", "program": "dft", "known_error": "In our r²SCAN tests, work functions were 0.2 eV too low on average and up to 0.7 (37 faces of 16 crystals), and five elements' mean surface energies within 21% of measurement; compounds' are untested."}, "notes": ["The surface stress is rough: in our test on one face of a metal, it went from 0.8 to 1.9 N/m with the mesh and the thickness.", "The cut leaves half of one plane on each side, and a face that ends in a whole plane can have very different values.", "The cut breaks 48.3 Hf–Hf (3.20 Å) and 27.6 Hf–N (2.26 Å) bonds per nm², for the two new faces together.", "The slab is bare and stoichiometric. A learned potential (PET-OMat) chose its cut and starting positions, from which r²SCAN relaxed it. A reconstruction may have been missed, and no other thickness was tried.", "The values leave out spin–orbit coupling.", "The remaining notes are on the crystal's structure and ground state.", "A real form can lie above another if it is made at high pressure or temperature. DFT can also misrank two forms, as r²SCAN puts rutile above anatase, and hcp Co above bcc."], "caution": "Some of these results are doubtful; see the notes after them.", "values": {"surface_energy_J_per_m2": 2.29, "work_function_eV": 2.75, "tensile_surface_stress_averaged_over_directions_N_per_m": 3.1, "outer_atoms_move_out_from_slab_middle_A": {"Hf": -0.21, "N": -0.08}}, "measured": ["Measured on HfN (Fm-3m): work function 3.7 eV."], "structure": {"cell": {"a": 4.525}, "sites": [["Hf", "4a", 0, 0, 0], ["N", "4b", 0.5, 0.5, 0.5]], "relaxed_in": "r²SCAN", "starting_structure": "a measured one from the Crystallography Open Database", "slab": {"atoms": 40, "thickness_A": 16.0, "surface_cell": {"a": 4.53, "b": 6.4, "gamma": 90.0}}}, "ground_state": {"method": "r²SCAN", "program": "dft", "energy_above_hull_meV_per_atom": 39, "magnetic_order": "none"}, "notes_on_the_results": {"notes": ["The final run, on a finer mesh than the relaxation's, leaves forces of up to 0.09 eV/Å, so the moves are rough.", "Another cut of this face gives 2.82 J/m².", "The remaining notes are on the crystal's structure and ground state.", "The crystal lies 39 meV per atom above another structure of this formula, one from OQMD in space group P6_3/mmc."]}, "run_times": {"this_property": ["The learned potential PET-OMat, screening and relaxations of candidate slabs, 3 runs (at most 112 atoms): from 17 s (1 face) to 40 s (7 faces) on 16 vCPUs (AMD EPYC), summing to 90 s.", "r²SCAN relaxation in a fixed cell, 5 runs (cell with vacuum): from 31 s (12 atoms, 144 k-points, 5 steps) to 4.4 min (40 atoms, 48 k-points, 5 steps) on 16 vCPUs, summing to 9.4 min.", "r²SCAN single point, 7 runs: from 11 s (2 atoms, 7,225 k-points) to 42 s (4 atoms, 4,428 k-points) on 4 vCPUs (AMD EPYC), summing to 2.9 min.", "r²SCAN single point, 3 runs (cell with vacuum): from 31 s (24 atoms, 170 k-points) to 64 s (40 atoms, 108 k-points) on 16 vCPUs (AMD EPYC), summing to 2.1 min.", "Together these used 3.7 vCPU-hours.", "These runs were for 5 cuts of its faces together."]}}